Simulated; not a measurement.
{"what": "Modifying a surface, as before an etch: added S, on bare TiN(100)", "coverage": "8 S atoms in the cell, which is 11.2 per nm², or 1 for each (1×1) cell of the unreconstructed face", "series": "The coverage changes, through 1, 2, 4, 6, 8 and 12 in the cell.", "method": "Plane-wave PAW DFT in our DFT code, with a smooth cutoff centred on 570 eV, a shifted 4×4 mesh, a dipole correction, and Gaussian smearing of 0.2 eV, extrapolated to zero. Slabs and gases were relaxed in r²SCAN+rVV10. RPBE and rev-vdW-DF2 are single points on the r²SCAN+rVV10 structures and lattice, and of those only rev-vdW-DF2 has dispersion. The cell keeps the untreated lattice, so a modified layer can be strained. Energies have no zero-point, thermal or spin–orbit terms, and none is a barrier. Each slab's energy had a search for lower electronic states, spin-polarised ones included. Each gas is the lowest of a few shapes, in each functional's own lowest spin, which needn't be the measured ground state.", "starting_surface": "Ti₃₂N₃₂, over 71.4 Å². The slab was cut from the bulk crystal, with 4 atomic layers. The lowest 2 are held at the bulk's places.", "search": "Basin hopping with short anneals, on the learned potentials PET-MAD-XS and PET-MAD-S (1.6), which have no spin, tried 12,505 structures, with the added atoms on the surface, in its bonds and beneath it. From the lowest, 200 more were tried on another learned potential. The lowest structures on like materials, at a lower coverage (repeated at other sites) and with other added elements were also tried here, first on a learned potential. The surface's own atoms could move, but none was added or lost. A structure didn't count if a molecule had come off, if two like added atoms had bonded, if one lay among the held atoms, or if it stood over 6 Å above the starting top. DFT calculated 20 of them and relaxed 1, with PET-MAD-S choosing the optimiser's steps. DFT ranked them without spin, apart from the few that had a search for lower states, and then tried 19 of the others again with spin. The lowest in this cell needn't be the real surface's form, nor one that it can reach.", "known_errors": "This surface's values haven't been checked against measurements. On elemental metals, r²SCAN+rVV10 overbound 14 measured adatoms by a mean 12% of their bonds (0.41 eV), and RPBE erred by 5%. Against nine measured enthalpies of reactions among main-group gases, the bare electronic energies were off by a mean 2% (0.16 eV) in r²SCAN+rVV10, 8% in RPBE, 5% in rev-vdW-DF2 and 2% in HSE06. Against four of tungsten's fluorides, which also lack spin–orbit coupling, r²SCAN+rVV10 overbound by a mean 7% (0.9 eV). Removal energies haven't been checked against measurements, and aren't etch rates. They can jump by several eV between coverages, with how well the hole heals. Of about 1,600 whose remaining atoms another calculation also reached, a fifth were over 10% lower with the rest in its lowest known form. RPBE's removal energies can be far below the others'. In one test each on Si, TiN and HfO₂, relaxing the slabs in RPBE at its own volume raised them by 1, 5 and 19% (up to 0.65 eV), which closed under a fifth of that difference. A second search, twice as hard and from another seed, ended over 0.05 eV a cell above or below the first in 3 of 78 plain overlayers, and in 33 of 76 rebuilt layers. Those 33 differed by a median 3% of the mean reaction energy (0.04 eV), and four by over 10%. On the same structures and one k-point, VASP differed from our DFT code by a mean 0.7% in both 173 reaction energies (0.01 eV) and 100 removal energies (0.03 eV). Lower structures can still have been missed. A rebuilt layer's shift of levels depends on the structure that its search ended in, which all the methods share. In 76 such layers a second search moved it by a mean 22% (0.24 eV) in r²SCAN+rVV10, and by up to 2 eV, with a change of sign. It moved 78 plain overlayers' shifts by a mean 4%, and seven of those by 0.05 to 0.5 eV. We relaxed six structures on this face again in r²SCAN+rVV10, on a slab with two more free layers. That raised their mean reaction energies by 1 to 5% (0.05 to 0.13 eV), and moved their changes of the work function by at most 4%.", "lowest_structure_in_r²SCAN+rVV10": "Back bonds broken in the cell: 16. Added atoms that lie beneath a neighbour: 0. Atoms other than H, N, O, S and halogens that lie over 1.2 Å from the starting places that they best match: 4 Ti (up to 1.9 Å). New bonds among the surface's own atoms: 4 Ti–N.", "reaction_energies_eV (negative is downhill)": [{"reaction": "1/2 S₂(g) → S(surface)", "mean_from_the_starting_surface": {"r²SCAN+rVV10": -1.25, "RPBE": -0.67, "rev-vdW-DF2": -1.07}, "methods_on_its_sign": "they agree", "mean_from_6_to_8_in_the_cell": {"r²SCAN+rVV10": -0.77, "RPBE": -0.23, "rev-vdW-DF2": -0.83}}, {"reaction": "S(g) → S(surface)", "mean_from_the_starting_surface": {"r²SCAN+rVV10": -3.67, "RPBE": -3.01, "rev-vdW-DF2": -3.53}, "methods_on_its_sign": "they agree"}, {"reaction": "H₂S(g) → S(surface) + H₂(g)", "mean_from_the_starting_surface": {"r²SCAN+rVV10": -0.43, "RPBE": 0.1, "rev-vdW-DF2": -0.3}, "methods_on_its_sign": "they disagree, though the two with dispersion agree"}], "taking_off_an_atom": {"about": "The energy to take one atom of the surface into the gas, alone or with ligands from within 5 Å. PET-MAD-S ranked up to 12 unlike atoms that have enough within that reach, mostly with only their own and the nearest others, and DFT relaxed what the easiest of those left behind. That had no further search, so each value is an upper bound on its reaction's energy in this cell. A lone atom was taken from a modified site. Bonds and moves are net changes, since a like atom can drop into the hole. Only these products were tried.", "from_this_surface": [{"leaves_as": "Ti(g)", "its_unpaired_electrons_in_r²SCAN+rVV10": 4, "energy_eV": {"r²SCAN+rVV10": 10.28, "RPBE": 9.4, "rev-vdW-DF2": 10.68}, "methods_on_the_sign": "they agree", "bonds_cut": {"Ti–N": 3, "Ti–S": 3}, "net_bonds_gained_by_the_rest": {"S–S": 1, "Ti–N": 1}, "atoms_tried": 2, "largest_move_of_the_rest_Å": 0.88}], "from_the_starting_surface": [{"leaves_as": "Ti(g)", "its_unpaired_electrons_in_r²SCAN+rVV10": 4, "energy_eV": {"r²SCAN+rVV10": 8.52, "RPBE": 8.07, "rev-vdW-DF2": 9.17}, "methods_on_the_sign": "they agree", "bonds_cut": {"Ti–N": 5}, "atoms_tried": 1, "largest_move_of_the_rest_Å": 0.13}]}, "the_modified_layer": {"about": "All in r²SCAN+rVV10, as means over each group. For the surface's own atoms, two numbers are the values before and after the modification. Bonds are judged by distance. A back bond joins two of the starting surface's atoms, other than H and terminal groups, and counts as broken once it's 25% longer or another atom has gone into it. ICOHP (more negative for a stronger covalent bond, and not a bond energy) and the bond order ICOBI come from our DFT code's own, still provisional projection, and compare only between bonds of the same elements. Bader's charges are left out where their basins are in doubt. Löwdin's depend on the projection, and show only trends.", "added_atoms": [{"atoms": "8 S, bonded to 3 Ti", "height_over_those_Å": 1.56, "Bader_charge_e": -0.82, "Löwdin_charge_e": -0.29, "S–Ti": {"length_Å": 2.433, "range_Å": [2.38, 2.53], "ICOHP_eV": -3.07, "ICOBI": 0.62}}], "lowest_and_highest_added_atom_over_the_starting_top_Å": [2.36, 2.45], "mean_distance_to_the_nearest_like_added_atom_Å": {"S": 2.99}, "the_surface's_atoms": [{"atoms": "8 Ti, bonded to 3 S of the added atoms", "rise_Å": 1.0, "Bader_charge_e": [1.84, 1.92], "change_of_Löwdin_charge_e": 0.0, "back_bonds_an_atom": {"before": 5.0, "kept": 3.0, "broken": 2.0}, "kept_back_bonds": {"to": "N", "length_Å": [2.118, 2.093], "ICOHP_eV": [-3.39, -3.6], "ICOBI": [0.55, 0.584]}}], "broken_back_bonds_in_the_cell": 16}, "levels_eV": {"work_function_before_and_after": {"r²SCAN+rVV10": [2.8, 6.19], "RPBE": [2.63, 5.9], "rev-vdW-DF2": [3.19, 6.2]}, "its_change": {"r²SCAN+rVV10": 3.39, "RPBE": 3.27, "rev-vdW-DF2": 3.01}}, "other_structures": {"others_that_r²SCAN+rVV10_relaxed_to_within_0.01_to_0.2_eV_a_cell": 0}, "structure": {"about": "Relaxed in r²SCAN+rVV10, in Cartesian Å, and without its 32 deepest atoms.", "cell": [[8.449, 0.0, 0.0], [0.0, 8.449, 0.0], [0.0, 0.0, 26.0]], "added": ["S 7.98 0.47 10.83", "S 1.64 2.58 10.83", "S 3.75 4.70 10.83", "S 5.86 6.81 10.83", "S 0.66 5.67 10.75", "S 4.89 1.45 10.75", "S 7.00 3.56 10.75", "S 2.77 7.79 10.75"], "others": ["Ti 3.48 2.85 9.35", "Ti 7.71 7.07 9.35", "Ti 5.60 4.96 9.35", "Ti 1.37 0.74 9.35", "Ti 2.44 6.01 9.11", "Ti 6.67 1.78 9.11", "Ti 0.33 3.90 9.11", "Ti 4.55 8.12 9.11", "N 2.11 4.23 8.30", "N 8.44 2.12 8.30", "N 4.22 6.34 8.30", "N 6.33 0.00 8.30", "N 3.08 1.15 8.26", "N 5.19 3.26 8.26", "N 7.30 5.37 8.26", "N 0.97 7.48 8.26", "Ti 4.22 2.12 6.67", "Ti 6.33 4.23 6.67", "Ti 8.44 6.34 6.67", "Ti 2.11 0.01 6.67", "Ti 0.01 2.10 6.36", "Ti 4.23 6.33 6.36", "Ti 6.35 8.44 6.36", "Ti 2.12 4.21 6.36", "N 2.12 6.33 6.17", "N 6.34 2.10 6.17", "N 0.01 4.22 6.17", "N 4.23 8.44 6.17", "N 8.43 0.02 6.13", "N 2.09 2.13 6.13", "N 4.21 4.24 6.13", "N 6.32 6.35 6.13"]}, "second_code": {"method": "r²SCAN+rVV10 single points on the same structures, in our DFT code and in VASP (600 eV), in eV. Both use one k-point, so they compare the codes and aren't converged values.", "1/2 S₂(g) → S(surface)": {"our DFT code": -1.4, "VASP": -1.39}}, "run_times": ["r²SCAN+rVV10 relaxation of the starting surface in our DFT code, with other functionals' single points (64 atoms): 906 s on 16 vCPUs (AMD EPYC).", "r²SCAN+rVV10 relaxations of a gas in our DFT code, with other functionals' single points, 5 runs (1 to 3 atoms): 29 to 671 s each on 8 vCPUs (AMD EPYC).", "relaxations with the treatment undone, on the learned potential PET-MAD-S (1.6): 23 s on 32 vCPUs (AMD EPYC).", "r²SCAN+rVV10 relaxations of the surfaces that products leave behind, in our DFT code, with other functionals' single points, 2 runs (63 to 71 atoms): 399 to 718 s each on 32 vCPUs (AMD EPYC).", "basin hopping on the learned potentials PET-MAD-XS and PET-MAD-S (1.6), 2 runs (72 atoms): 1,076 to 1,184 s each on 16 vCPUs (AMD EPYC).", "relaxations with a learned potential, and not DFT, 4 runs (72 atoms): 1 to 31 s each on one shared H100.", "r²SCAN+rVV10 relaxations of a coverage's candidates in our DFT code, with other functionals' single points, 2 runs (72 atoms): 1,340 to 1,896 s each on 32 vCPUs (AMD EPYC).", "single point with r²SCAN+rVV10 in our DFT code, 2 runs (64 to 72 atoms): 156 to 390 s each on 16 vCPUs (AMD EPYC 9755, Intel Xeon)."]}